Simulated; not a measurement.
{"formula": "MgO", "space_group": "R-3m", "property": "band gap", "method": {"name": "HSE06, without phonons or spin–orbit coupling, but for the values that name the coupling", "program": "dft", "known_error": "In our tests on four oxides of alkali or alkaline-earth metals to which it gave over 4 eV, HSE06 was 1.0 to 1.7 eV narrower than the measured band gap."}, "notes": ["HSE06's band edges were sought on its k-mesh, at points where the ground state's bands lie at or near their edges, and where its own levels pointed to a narrower gap. So a place that symmetry doesn't fix is usually taken from those bands, and is only rough.", "Coordinates of k are in the reciprocal axes of the conventional cell.", "In hindsight, the tests on four oxides probably overstate HSE06's error by about a fifth, since for Li₂O and CaO they set its indirect gap against a measured one that is probably direct. With its direct gaps for those two, HSE06 is about 0.8 to 1.35 eV too narrow."], "structure": {"cell": {"a": 2.961, "c": 59.244}, "sites": [["Mg", "3a", 0, 0, 0], ["Mg", "3b", 0, 0, 0.5], ["Mg", "6c", 0, 0, 0.0846], ["Mg", "6c", 0, 0, 0.2077], ["Mg", "6c", 0, 0, 0.3756], ["O", "6c", 0, 0, 0.1461], ["O", "6c", 0, 0, 0.2692], ["O", "6c", 0, 0, 0.3129], ["O", "6c", 0, 0, 0.4385]], "relaxed_in": "r²SCAN", "starting_structure": "a calculated one from the Alexandria database"}, "values": {"band_gap_eV": 5.84, "gap_type": "indirect, but nearly direct", "valence_top_at": "near k = (0.05, 0.03, 0.17)", "conduction_bottom_at": "Γ", "least_direct_gap_eV": 5.85, "least_direct_gap_at": "Γ", "band_gap_with_spin_orbit_eV": 5.84}, "measured": ["Measured on MgO (rock salt, Fm-3m): band gap 7.83 eV.", "Measured on MgO (magnesia, Fm-3m): band gap 7.8 eV.", "Measured on MgO (rock-salt, Fm-3m): band gap 7.8 eV (approximate).", "Measured on MgO (Fm-3m): band gap 7.8 eV (direct).", "Measured on MgO (phase not stated): band gap 7.8 eV (bulk value, approximate).", "Measured on MgO (Fm-3m): band gap 7.6 eV."], "ground_state": {"method": "r²SCAN", "program": "dft", "energy_above_hull_meV_per_atom": 66, "band_gap_eV": 4.99, "magnetic_order": "none"}, "notes_on_the_results": {"notes": ["At their nearest, the two edges' k-points lie 0.17 Å⁻¹ apart.", "Spin–orbit coupling doesn't change the gap in r²SCAN on this structure, and so is taken not to change HSE06's.", "The remaining notes are on the crystal's structure and ground state.", "The crystal lies 66 meV per atom above another structure of this formula, a measured one (COD 9006768) in space group Fm-3m."]}, "run_times": {"this_property": ["HSE06 single point with band energies (16 atoms, 49 k-points, bands at 4 k-points): 18 s on 16 vCPUs (AMD EPYC).", "r²SCAN+SOC single point with band energies (16 atoms, 64 k-points, with a search for the band edges over many further k-points): 10 s on 16 vCPUs (AMD EPYC).", "Together these used 7.5 vCPU-minutes.", "Of these, the runs added for a study of the band edges with spin–orbit coupling (methods run: r²SCAN+SOC) used 2.7 vCPU-minutes.", "A calculation may also rest on runs that weren't added for it."]}}